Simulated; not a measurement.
{"step": "Ti(C6H6)* → Ti(cyclo[CCHCHCHCHCH])* + H*", "abbreviations": {"C6H6": "benzene, C6H6"}, "face": "Al₃Ti(110)", "about": "Part of a network of reactions for the thermal atomic layer deposition of Al3Ti on itself. The slab was cut from the crystal at rev-vdW-DF2's lattice (a = 3.833, c = 8.610 Å), and is 8.1 Å thick, with its lowest 57% of atoms held and Al outermost. In rev-vdW-DF2 it had the lowest surface energy of 23 endings of 9 low-index faces that aren't polar, each in its smallest cell, at chemical potentials midway between those of the film's equilibria with its two neighbouring solids. In rev-vdW-DF2's tests of this slab with Cl, CO and an adatom, a finer k-mesh than the energies' moved an energy of adsorption by up to 0.03 eV (1.9%), a wider cell (where the site was the same) by 0.007 eV (0.5%), and more held layers by 0.07 eV (4.5%), where the percentages are of those energies' mean size.", "method": "Plane-wave PAW DFT in our DFT code. rev-vdW-DF2 made the structures and vibrations, from starts that learned potentials proposed, and r²SCAN+rVV10, optB88-vdW and RPBE are single points on those structures. optB88-vdW is close kin to rev-vdW-DF2, so their agreement shows little, and RPBE has no dispersion, so it binds large fragments too weakly. A star marks what is adsorbed. Each fragment is alone in its cell on a clean face, where a film that grows is crowded and rough. Energies are electronic, with no zero-point energy unless they say so. The slab is Al66Ti18, with its lowest 48 atoms held, in a cell of 1.40 nm² by 25 Å, with a dipole correction. Its k-mesh is 2×2 shifted for structures and 3×3 shifted for energies, which are extrapolated from a Gaussian smearing of 0.2 eV. Each energy had a search for lower electronic states. rev-vdW-DF2's also tested for a magnet, and the other methods have spin only where it found one. Wavenumbers are with the slab held still, so by the reduced mass the stretch of a bond to one of its atoms is too low, by up to about half where that atom is much the lighter. Reactants and products are each at their lowest found, and apart, from runs that aren't among those timed here. Atoms count as bonded within 1.22 times the sum of their covalent radii plus 0.1 Å, and hollows of different stacking aren't told apart.", "search": "The learned potential PET-MAD began 18 scans and 40 guesses with the bonds half made, and refined the lowest, which it also tried at 24 other places. Another learned potential climbed from 32 copies of the lowest tops. DFT tried 3 of the lowest paths, and a lower one may exist. Moves between sites and conformers are taken to be faster than the step. One calculator jumped between all these structures, which is the likely cause of any warning on its trajectory's energy.", "known_errors": ["Against 15 barriers of small molecules on Ru, Rh, Ir and NiAl, derived from measurements (three are those of functionals that match molecular beams, one of them RPBE), the mean absolute error was 0.41 eV (46% of the mean size) in rev-vdW-DF2, 0.50 (55%) in r²SCAN+rVV10, 0.35 (39%) in optB88-vdW and 0.16 (18%) in RPBE. On average rev-vdW-DF2 put the 7 from the gas 0.56 eV (77%) too low, the 5 splittings on the surface 0.29 eV (31%) too low and the 3 recombinations 0.28 eV (22%) too high. In rev-vdW-DF2, 29 differences between them of over 0.2 eV (0.87 on average) were 58% off, and 86% had the right sign. So rev-vdW-DF2 missed our pass mark (0.2 eV and 25%, with differences under 50% off and 85% right in sign). RPBE met it. Trends between faces are barely tested. No measured case had a halogen, a precursor or a large ligand, or was on Mo or a silicide.", "In all 26 whole reactions that were checked against tabulated enthalpies (of metal halides, carbonyls and RuO₄), all four methods put the way from the gaseous precursor to the film too far uphill, by a mean 1.6 to 1.9 eV a molecule (47% to 57% of the mean size). Their spread doesn't show this error, and how it's shared among the steps is unknown.", "A random 162 steps were searched again on PET-MAD alone, about three times as hard and from another seed. In rev-vdW-DF2 its top was over 0.1 eV lower (about 14% of a typical barrier) in 24, and that much higher in 11. Only 10 of the lower ones were converged saddles that lead to the products, and those were at most 0.5 eV lower.", "As a test of the program alone, VASP made r²SCAN+rVV10 single points on the same structures for 1099 steps of smaller fragments without spin. Its barriers differed from our DFT code's by a mean 0.004 eV (0.6% of their mean size), and by at most 0.03."], "outcome": "The top is a saddle that was converged on DFT's forces, with a negative curvature along its mode. DFT relaxations from its two sides gave the structures before and after it. Those could stop at 0.05 eV/Å, so either may be a shelf and no true minimum.", "top_above_the_reactants_eV": {"rev-vdW-DF2": 1.77, "r²SCAN+rVV10": 1.86, "optB88-vdW": 1.82, "RPBE": 1.91, "range": "0.14 eV, 8% of their mean size (0.09 eV without RPBE)"}, "reaction_energy_eV": {"rev-vdW-DF2": 0.76, "r²SCAN+rVV10": 0.72, "optB88-vdW": 0.73, "RPBE": 0.98, "range": "0.26 eV, 33% of their mean size (0.04 eV without RPBE)", "signs": "agree"}, "rates": {"about": "By transition-state theory, at kT/h over the highest in free energy of the top and the two sides, with no tunnelling, diffusion or count of equivalent paths. Where two fragments meet, a constant is per site, and is to be multiplied by both coverages. The adsorbate's atoms vibrate harmonically on a rigid slab, with imaginary modes and those under 50 cm⁻¹ raised to that, which understates the entropy of what is loosely bound.", "°C": [200, 300, 400], "forward": {"rev-vdW-DF2_zero_point_change_to_the_top_eV": -0.2, "rev-vdW-DF2_prefactor_over_the_top_at_300_°C_per_s": "1.6e+12", "log10_rate_constant_per_s": {"rev-vdW-DF2": [-4.6, -1.6, 0.5], "r²SCAN+rVV10": [-5.5, -2.3, -0.1], "optB88-vdW": [-5.1, -2.0, 0.1], "RPBE": [-6.0, -2.8, -0.5], "range": [1.4, 1.2, 1.0], "range_without_RPBE": [0.9, 0.7, 0.6]}}, "backward": {"rev-vdW-DF2_zero_point_change_to_the_top_eV": -0.06, "rev-vdW-DF2_prefactor_over_the_top_at_300_°C_per_s": "8.2e+12", "log10_rate_constant_per_s": {"rev-vdW-DF2": [2.7, 4.5, 5.8], "r²SCAN+rVV10": [1.4, 3.5, 4.9], "optB88-vdW": [1.9, 3.9, 5.3], "RPBE": [3.7, 5.3, 6.5], "range": [2.3, 1.8, 1.6], "range_without_RPBE": [1.3, 1.0, 0.9]}}}, "in_rev-vdW-DF2": {"apart": {"Ti(C6H6)*": "Ti to 5 Al", "Ti(cyclo[CCHCHCHCHCH])*": "Ti to 4 Al and 1 Ti; C to 1 Al", "H*": "H to 2 Al and 1 Ti"}, "along_the_path": {"before": {"eV_against_the_top_on_the_structures_mesh": -1.75, "parting_C10–H11_Å": 1.09, "bonded": "Ti to 5 Al"}, "top": {"eV_against_the_top_on_the_structures_mesh": 0.0, "parting_C10–H11_Å": 1.66, "bonded": "Ti to 5 Al; C to 1 Al; H to 2 Al"}, "after": {"eV_against_the_top_on_the_structures_mesh": -0.56, "parting_C10–H11_Å": 2.51, "bonded": "Ti to 5 Al; C to 1 Al; H to 2 Al"}}, "at_the_top": {"bonds_to_the_slab_Å": {"Ti1–Al(s)": [2.64, 2.77, 2.79, 2.81, 2.85], "C10–Al(s)": [2.11], "H11–Al(s)": [1.87, 1.96]}, "own_bonds_Å": {"Ti1–C2": 2.36, "Ti1–C4": 2.32, "C2–C4": 1.43, "Ti1–C6": 2.4, "C4–C6": 1.42, "Ti1–C8": 2.32, "C6–C8": 1.41, "Ti1–C10": 2.17, "C8–C10": 1.46, "Ti1–C12": 2.33, "C2–C12": 1.4, "C10–C12": 1.43}, "bader_charge_e": -0.55, "bader_charges_e": {"Ti1": 1.07, "C2": -0.13, "C4": -0.17, "C6": -0.1, "C8": -0.15, "C10": -0.65, "C12": -0.12}, "work_function_eV": {"clean": 4.3, "with_it": 3.92}, "largest_move_of_a_slab_atom_Å": 0.26, "wavenumbers_cm-1": "1202i 63 93 122 158 159 195 310 336 348 416 449 574 594 627 737 753 794 814 867 904 923 964 973 1030 1056 1118 1127 1239 1312 1372 1399 1421 1459 3019 3065 3078 3088 3121", "structure_Å": "Ti1 0.00 0.00 1.28; C2 -1.25 0.79 3.12; H3 -1.68 1.78 3.29; C4 0.09 0.52 3.54; H5 0.69 1.30 4.01; C6 0.58 -0.81 3.47; H7 1.57 -1.04 3.85; C8 -0.13 -1.79 2.75; H9 0.26 -2.81 2.67; C10 -1.39 -1.45 2.10; H11 -2.73 -2.16 1.41; C12 -1.99 -0.20 2.47; H13 -2.99 0.03 2.09; Al(s) -0.08 0.07 -1.36; Al(s) -1.39 2.16 0.06; Al(s) 1.29 -2.09 0.01; Al(s) 1.28 2.19 0.08; Al(s) -1.41 -2.09 0.09; Al(s) -4.16 -2.14 0.07"}}, "doubts": ["Some of these results are doubtful; see the notes after them."], "notes_on_the_results": {"doubts": ["Ti(cyclo[CCHCHCHCHCH])* has a moment in r²SCAN+rVV10 that differs from rev-vdW-DF2's by over 2 μB, so that energy may include the slab's own magnetism."]}, "run_times": ["a search for a fragment's poses with the learned potential PET-MAD (97 atoms): 774 s on 16 vCPUs (Intel Xeon).", "a search for a step's saddles with the learned potential PET-MAD (97 atoms): 945 s on 16 vCPUs (AMD EPYC).", "rev-vdW-DF2 search for a saddle and its ends in our DFT code, with the learned potential PET-MAD choosing the steps, 2 runs (97 atoms): 385 to 831 s each on 16 vCPUs (AMD EPYC).", "rev-vdW-DF2 relaxation of a slab in our DFT code (84 atoms): 22 s on 16 vCPUs (AMD EPYC).", "rev-vdW-DF2 single point on a slab in our DFT code, with a search for lower electronic states, 3 runs (84 to 97 atoms): 16 to 301 s each on 16 vCPUs (AMD EPYC).", "r²SCAN+rVV10 single point on a slab in our DFT code, with a search for lower electronic states, 2 runs (84 to 97 atoms): 87 to 114 s each on 16 vCPUs (AMD EPYC).", "optB88-vdW single point on a slab in our DFT code, with a search for lower electronic states, 2 runs (84 to 97 atoms): 23 to 47 s each on 16 vCPUs (AMD EPYC).", "RPBE single point on a slab in our DFT code, with a search for lower electronic states, 2 runs (84 to 97 atoms): 21 to 82 s each on 16 vCPUs (AMD EPYC).", "searches for saddles and their ends with a learned potential, and not DFT (97 atoms): 19 s on one shared H100.", "rev-vdW-DF2 force constants of an adsorbate by finite differences in our DFT code, 3 runs (97 atoms): 434 to 752 s each on 16 vCPUs (AMD EPYC)."]}